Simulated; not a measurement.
{"material": "amorphous B₀.₈Mg₀.₂O₁.₄ on InAs", "family": "amorphous insulators on silicon, germanium and other cubic channels", "design": {"channel": "InAs", "host": "B", "guest": "Mg", "share": 0.2, "nitrogen": 0}, "what": "one cell of amorphous B₀.₈Mg₀.₂O₁.₄", "formula": "Mg11B44O77", "method": "Quenched from the melt with the learned potential PET-MAD, which also gave the vibrations, and relaxed with its cell in r²SCAN (our DFT code). The gap with vibrations is from one snapshot, so its difference from the gap at rest is noisy. A gap is at Γ. It passes over one filled level for every 20 anions, and up to as many empty ones that are spread over fewer than ten atoms. The optical permittivity is from r²SCAN in VASP.", "check_against_measurements": {"summary": "This method failed its check, against internal photoemission from one group on 12 channels and photoemission from seven groups on silicon. Between channels, a change in the insulator's conduction edge over the channel's valence edge was 0.68 eV off (root mean square), where 0.5 was allowed and predicting no change gives 0.70. A change of insulator was 0.69 eV off for electrons, against 0.64, and 0.87 for holes, against 0.92. Without silica, both were about twice as far off as predicting no change. Against internal photoemission, the conduction edges of insulators other than silica lay 0.5 eV too low on silicon, on average, and 0.5 eV too high on germanium. Barriers for holes were 0.7 eV too high on average, and Al₂O₃'s and HfO₂'s on silicon 0.9 to 2.3 eV too high. Nine of the alloy channels weren't compared, SiGe among them. The channel's gap, which the barrier for electrons subtracts, is unchecked, as are the density, the permittivity and the bonds.", "properties": {}}, "caveats": ["By our own rule, a cell is partly crystallised if its cations' strongest Bragg peak is over half a perfect crystal's. Glassy ones have 0.15 to 0.4 of it, and some lie between.", "The hybrid's gaps of these glasses can miss those of real films by about 2 eV either way. Silica's is 9.9 eV against a measured 8.9 (Afanas'ev and Stesmans, 2000)."], "quench_ps": 14.4, "partly_crystallised": false, "density_g_cm3": 1.903, "optical_permittivity_zz": 2.158, "gap_ev": {"r2scan": 5.228, "hse06": 6.365, "dielectric_dependent_pbe0": 9.254, "dielectric_dependent_pbe0_with_vibrations": 8.965}, "cations": {"B": {"anions_around": 3.045, "median_bond_angstrom": 1.375}, "Mg": {"anions_around": 4.909, "median_bond_angstrom": 2.03}}, "largest_force_left_ev_angstrom": 0.491, "structure_from_learned_potential": {"lattice_angstrom": [[12.595, 0.0, 0.0], [0.0, 12.595, 0.0], [0.0, 0.0, 12.595]], "sites_fractional": [["B", 0.946, 0.6257, 0.4583], ["O", 0.1605, 0.2639, 0.3662], ["B", 0.8281, 0.042, 0.4041], ["O", 0.6108, 0.4234, 0.1116], ["O", 0.9225, 0.4037, 0.7854], ["O", 0.5452, 0.0626, 0.9488], ["B", 0.8452, 0.0475, 0.5776], ["O", 0.4747, 0.3399, 0.2113], ["O", 0.8063, 0.3578, 0.4371], ["B", 0.6387, 0.0346, 0.889], ["Mg", 0.9261, 0.8373, 0.513], ["O", 0.8431, 0.1083, 0.9659], ["B", 0.6681, 0.3258, 0.6916], ["B", 0.5896, 0.5644, 0.2998], ["B", 0.5421, 0.7715, 0.6126], ["B", 0.0179, 0.6118, 0.8006], ["B", 0.0352, 0.0413, 0.5268], ["O", 0.0437, 0.1254, 0.4321], ["O", 0.5677, 0.014, 0.1334], ["Mg", 0.6266, 0.1154, 0.6896], ["O", 0.6749, 0.5487, 0.7914], ["B", 0.4185, 0.3203, 0.1193], ["B", 0.5621, 0.4042, 0.2065], ["B", 0.5536, 0.4087, 0.0197], ["B", 0.6365, 0.8468, 0.2828], ["O", 0.7926, 0.3001, 0.2444], ["O", 0.346, 0.5893, 0.9045], ["B", 0.526, 0.7101, 0.1761], ["O", 0.8837, 0.7095, 0.4523], ["O", 0.9015, 0.8139, 0.6771], ["O", 0.8961, 0.5281, 0.4994], ["B", 0.7942, 0.0174, 0.0167], ["O", 0.6138, 0.839, 0.6586], ["O", 0.9108, 0.0309, 0.3294], ["O", 0.5837, 0.7974, 0.201], ["O", 0.6855, 0.9418, 0.2609], ["O", 0.3102, 0.9749, 0.9224], ["O", 0.0231, 0.7191, 0.7858], ["O", 0.7794, 0.33, 0.6915], ["B", 0.6248, 0.4625, 0.8319], ["B", 0.3246, 0.6321, 0.8177], ["B", 0.8152, 0.7837, 0.7385], ["Mg", 0.8293, 0.1541, 0.2332], ["O", 0.3298, 0.8015, 0.992], ["O", 0.7653, 0.1004, 0.6204], ["O", 0.017, 0.5479, 0.7137], ["B", 0.3537, 0.699, 0.6291], ["B", 0.714, 0.6444, 0.83], ["O", 0.2131, 0.8587, 0.4944], ["O", 0.7976, 0.7296, 0.1179], ["O", 0.3039, 0.1441, 0.9946], ["O", 0.5307, 0.6133, 0.22], ["O", 0.0054, 0.8116, 0.0206], ["O", 0.9911, 0.1795, 0.2536], ["O", 0.755, 0.0554, 0.1288], ["B", 0.9869, 0.4434, 0.7077], ["B", 0.1715, 0.4958, 0.1377], ["O", 0.8994, 0.4457, 0.3256], ["O", 0.4597, 0.3526, 0.023], ["O", 0.8373, 0.2583, 0.8598], ["O", 0.0327, 0.9983, 0.0603], ["Mg", 0.1652, 0.1119, 0.719], ["O", 0.5737, 0.7113, 0.5279], ["Mg", 0.7419, 0.2301, 0.5188], ["O", 0.6344, 0.6193, 0.3801], ["B", 0.072, 0.2848, 0.6412], ["B", 0.2667, 0.8807, 0.9444], ["Mg", 0.0281, 0.5377, 0.2873], ["O", 0.8618, 0.9246, 0.0291], ["B", 0.5348, 0.9943, 0.0303], ["Mg", 0.7545, 0.8095, 0.9892], ["O", 0.9498, 0.0695, 0.5947], ["O", 0.0185, 0.5707, 0.9007], ["B", 0.6166, 0.7142, 0.4302], ["O", 0.1631, 0.8569, 0.9311], ["O", 0.3201, 0.2764, 0.1273], ["O", 0.7707, 0.1311, 0.3946], ["O", 0.141, 0.681, 0.9967], ["O", 0.1632, 0.0887, 0.8784], ["O", 0.6393, 0.8103, 0.3835], ["O", 0.0723, 0.2309, 0.7306], ["O", 0.3166, 0.1153, 0.7098], ["Mg", 0.1164, 0.2832, 0.2235], ["O", 0.2588, 0.5524, 0.1535], ["B", 0.8267, 0.3579, 0.3204], ["B", 0.8774, 0.6802, 0.1516], ["B", 0.144, 0.9298, 0.5159], ["B", 0.4309, 0.8125, 0.0345], ["O", 0.1499, 0.2172, 0.0818], ["O", 0.0556, 0.7554, 0.599], ["O", 0.1199, 0.4974, 0.0363], ["O", 0.6939, 0.1322, 0.8485], ["O", 0.1382, 0.0264, 0.5794], ["B", 0.0001, 0.7586, 0.6858], ["B", 0.1005, 0.7831, 0.9809], ["O", 0.4926, 0.0779, 0.6254], ["B", 0.9886, 0.1119, 0.3342], ["O", 0.4504, 0.7222, 0.0952], ["O", 0.6097, 0.375, 0.7685], ["B", 0.2561, 0.2136, 0.0635], ["O", 0.5983, 0.4569, 0.2954], ["O", 0.1266, 0.2445, 0.5532], ["O", 0.4445, 0.7557, 0.6555], ["B", 0.7893, 0.166, 0.8896], ["B", 0.9716, 0.9177, 0.0388], ["O", 0.4953, 0.8924, 0.0146], ["O", 0.6081, 0.9791, 0.7885], ["B", 0.1179, 0.2229, 0.4489], ["O", 0.0253, 0.3838, 0.6264], ["O", 0.5888, 0.4602, 0.9331], ["B", 0.6676, 0.0036, 0.1724], ["O", 0.7061, 0.9702, 0.9586], ["O", 0.0371, 0.9383, 0.4747], ["O", 0.6837, 0.6987, 0.9136], ["Mg", 0.0613, 0.1261, 0.99], ["O", 0.1173, 0.4383, 0.2125], ["B", 0.0895, 0.5817, 0.9807], ["Mg", 0.1664, 0.7083, 0.5013], ["O", 0.7548, 0.866, 0.777], ["Mg", 0.3039, 0.6426, 0.0444], ["O", 0.6251, 0.2619, 0.6183], ["B", 0.2562, 0.072, 0.9272], ["O", 0.2974, 0.6752, 0.7315], ["O", 0.9558, 0.6291, 0.1861], ["B", 0.4034, 0.096, 0.6659], ["B", 0.8705, 0.4513, 0.435], ["O", 0.797, 0.6818, 0.7618], ["O", 0.0496, 0.6157, 0.4222], ["O", 0.8259, 0.9729, 0.4916], ["B", 0.8465, 0.329, 0.7781], ["O", 0.3095, 0.6661, 0.5433], ["B", 0.6544, 0.8926, 0.7435]]}, "structure_after_r2scan": {"lattice_angstrom": [[11.196, 0.09, 0.632], [0.09, 12.123, -0.079], [0.632, -0.079, 12.736]], "sites_fractional": [["B", 0.9378, 0.6054, 0.5004], ["O", 0.2397, 0.2027, 0.2675], ["B", 0.858, 0.0205, 0.412], ["O", 0.5888, 0.4787, 0.1234], ["O", 0.0106, 0.3352, 0.7299], ["O", 0.5311, 0.0933, 0.004], ["B", 0.9321, 0.0468, 0.5728], ["O", 0.4155, 0.3758, 0.181], ["O", 0.7841, 0.3394, 0.4591], ["B", 0.623, 0.0435, 0.9339], ["Mg", 0.9737, 0.8183, 0.5089], ["O", 0.8581, 0.114, 0.994], ["B", 0.6864, 0.3394, 0.7404], ["B", 0.4898, 0.6025, 0.322], ["B", 0.4991, 0.7583, 0.677], ["B", 0.0292, 0.5768, 0.7817], ["B", 0.1264, 0.0022, 0.4634], ["O", 0.1105, 0.0795, 0.3727], ["O", 0.5212, 0.0492, 0.1854], ["Mg", 0.708, 0.0977, 0.7237], ["O", 0.655, 0.5965, 0.7853], ["B", 0.4047, 0.3444, 0.0782], ["B", 0.5033, 0.4479, 0.2022], ["B", 0.5745, 0.4507, 0.021], ["B", 0.5707, 0.8794, 0.3261], ["O", 0.778, 0.2991, 0.2655], ["O", 0.3603, 0.6148, 0.9826], ["B", 0.4217, 0.7671, 0.2271], ["O", 0.8731, 0.6968, 0.5163], ["O", 0.9478, 0.8575, 0.7158], ["O", 0.8812, 0.5025, 0.5367], ["B", 0.7911, 0.0247, 0.0511], ["O", 0.5637, 0.8354, 0.7249], ["O", 0.9331, 0.9921, 0.3204], ["O", 0.4972, 0.8446, 0.2545], ["O", 0.6492, 0.9617, 0.2937], ["O", 0.2767, 0.983, 0.8956], ["O", 0.036, 0.694, 0.7907], ["O", 0.801, 0.3627, 0.7699], ["B", 0.6334, 0.5009, 0.8373], ["B", 0.3402, 0.586, 0.8924], ["B", 0.829, 0.8335, 0.7423], ["Mg", 0.8306, 0.1501, 0.2524], ["O", 0.2265, 0.8565, 0.0344], ["O", 0.8592, 0.1174, 0.6282], ["O", 0.0375, 0.529, 0.6866], ["B", 0.3398, 0.6191, 0.7083], ["B", 0.7029, 0.691, 0.8242], ["O", 0.2873, 0.7767, 0.4507], ["O", 0.7528, 0.7351, 0.148], ["O", 0.3171, 0.1736, 0.8968], ["O", 0.4248, 0.6591, 0.2521], ["O", 0.9611, 0.8009, 0.9535], ["O", 0.0092, 0.1473, 0.2292], ["O", 0.7364, 0.0687, 0.1546], ["B", 0.0546, 0.4164, 0.6621], ["B", 0.1209, 0.4906, 0.132], ["O", 0.8773, 0.4523, 0.3526], ["O", 0.4841, 0.3813, 0.9979], ["O", 0.9045, 0.2175, 0.8494], ["O", 0.0678, 0.9701, 0.9725], ["Mg", 0.2235, 0.0864, 0.6385], ["O", 0.5199, 0.7337, 0.5735], ["Mg", 0.7318, 0.1983, 0.5376], ["O", 0.531, 0.6475, 0.4081], ["B", 0.1647, 0.2907, 0.5284], ["B", 0.1885, 0.9093, 0.934], ["Mg", 0.0293, 0.5455, 0.2988], ["O", 0.8749, 0.9351, 0.0666], ["B", 0.4761, 0.0432, 0.0894], ["Mg", 0.7588, 0.8105, 0.0146], ["O", 0.0559, 0.0428, 0.5611], ["O", 0.0194, 0.519, 0.8724], ["B", 0.5356, 0.7417, 0.4681], ["O", 0.1607, 0.8217, 0.8652], ["O", 0.3086, 0.2832, 0.0595], ["O", 0.7894, 0.1106, 0.4092], ["O", 0.1091, 0.66, 0.9644], ["O", 0.1667, 0.1021, 0.7934], ["O", 0.5722, 0.8407, 0.4246], ["O", 0.2345, 0.2237, 0.5735], ["O", 0.3909, 0.0412, 0.6528], ["Mg", 0.1368, 0.2571, 0.1649], ["O", 0.1509, 0.5898, 0.172], ["B", 0.8084, 0.3561, 0.3429], ["B", 0.8322, 0.6933, 0.1991], ["B", 0.2289, 0.8702, 0.4549], ["B", 0.3172, 0.8869, 0.0922], ["O", 0.1372, 0.2067, 0.0128], ["O", 0.0901, 0.7539, 0.6103], ["O", 0.1113, 0.4741, 0.0232], ["O", 0.7062, 0.1353, 0.8775], ["O", 0.2489, 0.9815, 0.4863], ["B", 0.0303, 0.7696, 0.702], ["B", 0.0705, 0.7498, 0.8983], ["O", 0.6111, 0.0674, 0.6007], ["B", 0.0226, 0.0705, 0.3007], ["O", 0.3395, 0.796, 0.1571], ["O", 0.5988, 0.412, 0.7804], ["B", 0.2559, 0.2215, 0.9832], ["O", 0.5058, 0.4925, 0.3012], ["O", 0.1274, 0.2707, 0.4286], ["O", 0.4141, 0.7024, 0.7382], ["B", 0.8141, 0.1597, 0.9084], ["B", 0.9721, 0.9045, 0.9977], ["O", 0.3736, 0.9831, 0.086], ["O", 0.5734, 0.9869, 0.8464], ["B", 0.1748, 0.1957, 0.3557], ["O", 0.1187, 0.392, 0.5711], ["O", 0.6493, 0.495, 0.9435], ["B", 0.633, 0.0261, 0.2088], ["O", 0.7033, 0.974, 0.9902], ["O", 0.1075, 0.8885, 0.4282], ["O", 0.6705, 0.746, 0.9125], ["Mg", 0.0424, 0.1296, 0.9184], ["O", 0.085, 0.4101, 0.1993], ["B", 0.0786, 0.5508, 0.9564], ["Mg", 0.1966, 0.6506, 0.5206], ["O", 0.7482, 0.9205, 0.7536], ["Mg", 0.2305, 0.6928, 0.0766], ["O", 0.6701, 0.253, 0.6784], ["B", 0.2569, 0.0841, 0.8554], ["O", 0.3088, 0.5515, 0.8036], ["O", 0.9125, 0.6527, 0.2481], ["B", 0.4987, 0.0549, 0.6237], ["B", 0.8504, 0.4374, 0.462], ["O", 0.7988, 0.7277, 0.7541], ["O", 0.0522, 0.5975, 0.4458], ["O", 0.881, 0.9665, 0.5048], ["B", 0.9037, 0.3071, 0.7789], ["O", 0.2947, 0.5967, 0.6224], ["B", 0.6226, 0.9051, 0.782]]}, "run_times": ["r²SCAN and HSE06 on the channel's crystal in our DFT code (8 atoms): 52 s on 16 vCPUs (AMD EPYC).", "melt, quench and vibrations of the glass with PET-MAD, 6 runs (132 atoms): 3,527 to 3,620 s each on 4 vCPUs (AMD EPYC).", "r²SCAN relaxation of the glass in our DFT code, 6 runs (132 atoms): 134 to 739 s each on 16 vCPUs (AMD EPYC, Intel Xeon).", "levels of the glass in our DFT code, once with HSE06 and twice with dielectric-dependent PBE0, 6 runs (132 atoms): 233 to 580 s each on 16 vCPUs (AMD EPYC, Intel Xeon).", "melt and quench of the insulator on the channel with PET-MAD, 10 runs (292 atoms): 1,295 to 1,854 s each on 16 vCPUs (AMD EPYC, Intel Xeon).", "r²SCAN relaxation of the stack in our DFT code, 10 runs (292 atoms): 366 to 967 s each on 16 vCPUs (AMD EPYC, Intel Xeon)."]}